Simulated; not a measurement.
{"formula": "Sr3RhO6", "space_group": "R-3", "property": "Bader charges", "method": {"name": "r²SCAN, with Bader's analysis of the density", "program": "our DFT code", "known_error": "In our tests on over 100 crystals, our DFT code's and VASP's mean charges of an element differed by 0.01 e in the median, and by about 0.3 e at most, in perchlorates, where our DFT code's match a calculation with all the electrons."}, "notes": ["A Bader charge is not an oxidation state: in a salt it's usually smaller, and in an alloy it also counts how the atoms share the space.", "Our own script averages the atoms' charges, and gives any maximum of the density on a bond between two like atoms of a non-metal or metalloid to those atoms.", "The remaining notes are on the crystal's structure and ground state.", "r²SCAN can choose the wrong magnetic order, or give one to a crystal that really has none."], "caution": "The crystal's structure or ground state is in some doubt; see the notes after the results.", "structure": {"cell": {"a": 9.824, "c": 11.347}, "sites": [["Sr", "18f", 0.0419, 0.2702, 0.2023], ["Rh", "3a", 0, 0, 0], ["Rh", "3b", 0, 0, 0.5], ["O", "18f", 0.0252, 0.1766, 0.4055], ["O", "18f", 0.0267, 0.173, 0.9017]], "relaxed_in": "r²SCAN", "starting_structure": "a calculated one from the Alexandria database"}, "values": {"mean_charges_e": {"Sr": 1.61, "Rh": 2.01, "O": -1.14}, "mean_basin_volumes_Å3": {"Sr": 17.4, "Rh": 9.8, "O": 16.0}}, "ground_state": {"method": "r²SCAN", "program": "our DFT code", "energy_above_hull_meV_per_atom": 45, "magnetic_order": "ferrimagnetic"}, "notes_on_the_results": {"notes": ["The remaining notes are on the crystal's structure and ground state.", "Without a U, the gap in r²SCAN of a compound with moments on an open d shell can be several times too narrow.", "The ground state leaves out spin–orbit coupling, which is strong on Rh, and can change or remove the moments, and with them the order and any gap."]}, "run_times": {"this_property": ["Our DFT code, r²SCAN single point with Bader charges (20 atoms, 128 k-points, spin-polarised): 27 s on 16 vCPUs (AMD EPYC)."]}}